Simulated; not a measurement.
{"formula": "Sc3Au4Ge2Si2", "space_group": "Immm", "property": "Mössbauer parameters", "of": {"nucleus": "197Au"}, "method": {"name": "r²SCAN", "program": "dft", "known_error": "Those of linear gold(I) were 11 to 38% too small, and those of square-planar gold(III) up to 1.9 mm/s off, most of all where the measured one is near zero."}, "notes": ["Spin–orbit coupling is left out, which can move the gradients at and beside Au. In our tests it moved some heavy elements' by next to nothing, and Bi's in Bi₂Se₃ by over half."], "structure": {"cell": {"a": 4.12, "b": 6.846, "c": 13.964}, "sites": [["Sc", "2a", 0, 0, 0], ["Sc", "4j", 0.5, 0, 0.3772], ["Au", "8l", 0, 0.2956, 0.3282], ["Ge", "4h", 0, 0.1855, 0.5], ["Si", "4i", 0, 0, 0.2164]], "relaxed_in": "r²SCAN", "starting_structure": "a calculated one from the Open Quantum Materials Database"}, "values": {"sites": {"Au": {"isomer_shift_mm_per_s": null, "quadrupole_splitting_mm_per_s": -0.9, "Vzz_1e21_V_per_m2": -8.4, "asymmetry": 0.29, "Vzz_axis": "at 51° to its shortest bond (to Ge)"}}}, "ground_state": {"method": "r²SCAN", "program": "dft", "energy_above_hull_meV_per_atom": 80, "magnetic_order": "none"}, "notes_on_the_results": {"notes": ["The parameters are for atoms at rest. Velocities are for the γ ray of 77.3 keV. The splitting has the sign of eQVzz, for the ground level's tabulated quadrupole moment Q of +547 mb (Stone, IAEA, INDC(NDS)-0833, 2021).", "At Au the isomer shift comes out as +2.45 mm/s.", "By Löwdin's projections in the DFT code, Au's d orbitals hold 9.58 electrons, and dxy + dx²−y² − (dxz + dyz)/2 − dz² is +0.03, with z along the axis of Vzz. These counts move charge from anions to cations, so they compare only between sites with like neighbours, and to about 0.03 electron. A positive imbalance makes Vzz more positive, but uneven p orbitals, which aren't counted, often outweigh it.", "The isomer shift is against a source in Pt, from the density at the nucleus by a straight line that is fitted to the measured shifts of 12 sites. It misses those by nearly a fifth of their range, so the shift isn't given as a value."]}, "run_times": {"this_property": ["r²SCAN single point with electric field gradients (11 atoms, 1,024 k-points): 2.2 min on 4 vCPUs (Intel Xeon).", "r²SCAN single point with electric field gradients on a coarser k-mesh as a check (11 atoms, 480 k-points): 42 s on 4 vCPUs (Intel Xeon).", "r²SCAN single point (11 atoms, 480 k-points): 40 s on 4 vCPUs (AMD EPYC).", "Together these used 14 vCPU-minutes."]}}